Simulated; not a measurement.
{"formula": "Zr5NbFe4", "space_group": "P4/mmm", "property": "magnetic moments under pressure", "method": {"name": "r²SCAN, from cells of slightly less and more volume with the shape and atoms relaxed, at 0 K", "program": "dft", "known_error": "In our tests of r²SCAN on three strongly magnetic metals, the net moment's fall with pressure was within 12% of the measured one in two of them, but three times too small in YFe₂, and in 29 crystals whose d ln m/d ln V was 1 or more, another meta-GGA found no magnetic order in half, and typically differed by a factor of two in the rest."}, "notes": ["The remaining notes are on the crystal's structure and ground state.", "r²SCAN puts the magnetic metals Cr, Fe and Co too low in energy beside many of their compounds, so one that has been made can seem unstable, most of all where that element is among its competing phases.", "r²SCAN can give a metal moments that are too large, or that the real one lacks, and can choose the wrong order."], "values": {"log_moment_slope_with_log_volume": 3.31, "hydrostatic_bulk_modulus_GPa": 122}, "structure": {"cell": {"a": 3.212, "c": 16.572}, "sites": [["Zr", "1a", 0, 0, 0], ["Zr", "2g", 0, 0, 0.1898], ["Zr", "2g", 0, 0, 0.3797], ["Nb", "1d", 0.5, 0.5, 0.5], ["Fe", "2h", 0.5, 0.5, 0.0952], ["Fe", "2h", 0.5, 0.5, 0.2866]], "relaxed_in": "r²SCAN", "starting_structure": "a guess, made by putting other elements into a known structure and scaling its cell"}, "ground_state": {"method": "r²SCAN", "program": "dft", "energy_above_hull_meV_per_atom": 127, "magnetic_order": "antiferromagnetic"}, "notes_on_the_results": {"notes": ["With 2% less and more volume (steps of 0.02 in ln V), and the shape and atoms relaxed, in the same magnetic order, the pressure changes by +2.57 and −2.30 GPa, which is a bulk modulus of 122 GPa. Each 1% of volume changes a by 0.32% and c by 0.36%.", "The integral of the spin density's size, which is 0.85 μB per atom, changes by −6.23% when squeezed and by +7.00% when stretched, so d ln m/d ln V is 3.31."]}, "run_times": {"this_property": ["r²SCAN relaxation in a fixed cell, 5 runs (20 atoms, 242 k-points, spin-polarised): from 78 s to 3.2 min (both of those: 3 steps) on 16 vCPUs, summing to 9.7 min."]}}